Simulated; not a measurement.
{"formula": "MnPd3Ga", "space_group": "C2/c", "property": "orbital make-up of the electronic states", "method": {"name": "r²SCAN, with Löwdin's projections of the states", "program": "our DFT code", "known_error": "In our tests on 61 crystals, our DFT code and VASP agreed within 0.05 eV on a centre and 1 point on a share nine times in ten, but another choice of orbitals often changes a share by 10 to 60% of itself, and typically moves a centre by 0.1 eV, or by 0.3 for an early metal's d and 0.7 for a metal's p."}, "notes": ["Our DFT code projects the states on free atoms' orbitals, made orthogonal by Löwdin's method, and our own script averages over energy, so counts and shares are approximate.", "A shell's centre is the mean energy of the middle 80% of its filled states, over all its element's atoms, and its marks are the means around their 10% and 90% points. Its count includes its share of the bonds, so a formally empty shell has one too.", "Energies are from the Fermi level, and states are counted down to −12 eV, or −17 for Ga 4s and Ga 4p. A shell may have gaps between its marks, so its centre is a mean and needn't be a level. Weight in a distant band can pull a mark far out, and the centre too.", "Densities of states are of both spins, and are converged to about 5%, except beside narrow peaks and in dips. Those at the Fermi level are averaged over about 0.1 eV, so beside a steep edge they take in its tail.", "The rest of the states lies in shells that aren't named, such as most elements' outer s, or in no orbital, as between the atoms. Most metals' empty p shells aren't projected on, so their neighbours' counts and shares take in part of that weight.", "The remaining notes are on the crystal's structure and ground state.", "r²SCAN can give a metal moments that are too large, or that the real one lacks, and can choose the wrong order."], "caution": "The crystal's structure or ground state is in some doubt; see the notes after the results.", "values": {"filled_shells": {"Mn 3d": {"electrons_per_atom": 5.4, "centre_eV": -3.31, "lower_mark_eV": -5.0, "upper_mark_eV": -1.5}, "Pd 4d": {"electrons_per_atom": 9.4, "centre_eV": -3.18, "lower_mark_eV": -5.0, "upper_mark_eV": -1.4}, "Ga 4s": {"electrons_per_atom": 1.2, "centre_eV": -7.13, "lower_mark_eV": -8.8, "upper_mark_eV": -1.7}, "Ga 4p": {"electrons_per_atom": 2.3, "centre_eV": -3.8, "lower_mark_eV": -5.9, "upper_mark_eV": -0.6}}, "states_at_the_fermi_level_per_eV_per_atom": 0.33, "mean_states_per_eV_per_atom_in_ranges_from_the_fermi_level": {"−1.5 to 0 eV": 0.62, "−0.3 to 0 eV": 0.36, "0 to 0.3 eV": 0.3, "0 to 1.5 eV": 0.39}, "shares_at_the_fermi_level_percent": {"Pd 4d": 34, "Ga 4p": 24, "Mn 3d": 15, "Ga 4s": 4, "the rest": 23}, "states_at_the_fermi_level_per_eV_per_atom_of_its_element": {"Mn 3d": 0.25, "Pd 4d": 0.19, "Ga 4s": 0.073, "Ga 4p": 0.4}}, "structure": {"cell": {"a": 4.441, "b": 15.085, "c": 4.441, "beta": 99.07}, "sites": [["Mn", "4e", 0, 0.1486, 0.25], ["Pd", "4e", 0, 0.5582, 0.25], ["Pd", "4e", 0, 0.7497, 0.25], ["Pd", "4e", 0, 0.9415, 0.25], ["Ga", "4e", 0, 0.3546, 0.25]], "relaxed_in": "r²SCAN", "starting_structure": "a calculated one from the Alexandria database"}, "ground_state": {"method": "r²SCAN", "program": "our DFT code", "energy_above_hull_meV_per_atom": 54, "magnetic_order": "antiferromagnetic"}, "notes_on_the_results": {"notes": ["Within 1.5 eV of the Fermi level the density of states, per eV and atom and averaged over about 0.1 eV, is highest (1.25) at the lower end of that range. Within 1.5 eV of the Fermi level it is lowest (0.29) at +0.20 eV.", "The remaining notes are on the crystal's structure and ground state.", "In its magnetic order, a distortion strains the crystal by up to 0.2% and shifts atoms by up to 0.01 Å, which is averaged out in the structure that is given."]}, "run_times": {"this_property": ["Our DFT code, r²SCAN single point with density of states (20 atoms, 210 k-points, 1,080-point k-mesh for the density of states, spin-polarised): 5.2 min on 16 vCPUs (AMD EPYC)."]}}